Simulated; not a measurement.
{"formula": "MgHgO2", "space_group": "C2/c", "property": "dielectric response", "method": {"name": "r²SCAN perturbation theory, at 0 K", "program": "dft", "known_error": "In our tests against measurements, in r²SCAN, electronic permittivities of main-group and closed-shell compounds were typically 4% too high (65 crystals), and static ones under 20 were 4% off (85, mostly measured at room temperature)."}, "notes": ["The indices and the reflectance, at normal incidence, hold well below the gap and above the vibrations, and the polarisability is by Clausius and Mossotti's relation. A single permittivity is a mean over directions, and the single index and the reflectance follow from the mean electronic permittivity. The principal indices are listed lowest first, and the birefringence is their spread.", "Tensors have x along a and y in the plane of a and b, and a Born tensor is that of the atom at its site's listed position, with a row for each direction of the field.", "The listed frequencies are harmonic, at Γ and transverse, with each degenerate set given once. Stability away from Γ wasn't calculated.", "The values leave out spin–orbit coupling.", "The remaining notes are on the crystal's structure and ground state.", "The gap in r²SCAN is typically 20 to 30% too narrow, by our tests."], "caution": "Some of these results are doubtful; see the notes after them.", "structure": {"cell": {"a": 12.471, "b": 3.141, "c": 5.713, "beta": 111.36}, "sites": [["Mg", "4c", 0.25, 0.25, 0], ["Hg", "4a", 0, 0, 0], ["O", "8f", 0.1598, 0.2361, 0.5985]], "relaxed_in": "r²SCAN", "starting_structure": "a calculated one from the Alexandria database"}, "values": {"static_permittivity": 9.95, "electronic_permittivity": 4.85, "ionic_permittivity": 5.11, "refractive_index": 2.2, "principal_refractive_indices": [2.04, 2.215, 2.34], "birefringence": 0.3, "reflectance_below_the_gap": 0.141, "electronic_polarisability_Å3_per_formula_unit": 6.99, "static_permittivity_tensor": [[11.4, 0, 0.89], [0, 8.79, 0], [0.89, 0, 9.64]], "electronic_permittivity_tensor": [[5.41, 0, 0.18], [0, 4.16, 0], [0.18, 0, 4.97]], "born_charges_e": [{"site": "Mg", "mean": 2.37, "tensor": [[2.79, -0.09, 0.17], [-0.17, 2.11, 0.28], [0.18, 0.01, 2.22]]}, {"site": "Hg", "mean": 1.52, "tensor": [[2.09, -0.47, 0.32], [-0.35, 1.42, -0.04], [0.38, -0.05, 1.05]]}, {"site": "O", "mean": -1.95, "tensor": [[-2.44, -0.22, -0.24], [-0.23, -1.77, 0.01], [-0.28, -0.03, -1.63]]}], "infrared_active_frequencies_cm-1": [45, 84, 129, 135, 143, 214, 262, 319, 331, 334, 378, 401, 407, 576, 639], "permittivity_that_each_adds": [0.35, 0.1, 0.02, 0.01, 0.0, 0.27, 0.2, 0.36, 1.28, 0.63, 0.38, 0.17, 0.57, 0.71, 0.05], "other_optical_frequencies_cm-1": [248, 280, 285, 373, 576, 637], "highest_polar_longitudinal_frequency_cm-1": 702}, "ground_state": {"method": "r²SCAN", "program": "dft", "energy_above_hull_meV_per_atom": 48, "magnetic_order": "none"}, "notes_on_the_results": {"notes": ["The k-mesh may be coarse for the vibrations. It wasn't refined further, since a small error in their forces would change the static permittivity by under 4%.", "Of the 5.11 that the ions add to the mean permittivity, 1.28 comes from the vibration at 331 cm⁻¹ (kinetic energy 57% Mg and 41% O), 0.71 from that at 576 cm⁻¹ (88% O and 12% Hg) and 0.63 from that at 334 cm⁻¹ (77% Mg and 22% O). The lowest vibration that adds 0.1 or more is at 45 cm⁻¹ (98% Hg), and adds 0.35. The polar vibrations' mean frequency, weighted by what each adds and taken over inverse squares, is 149 cm⁻¹.", "The lowest optical vibration's kinetic energy is 98% Hg, and the highest one's 91% O.", "The structure's symmetry forbids piezoelectricity.", "The remaining notes are on the crystal's structure and ground state.", "The crystal lies 48 meV per atom above another structure of this formula, one built by analogy with a form of CaHgO₂, in space group R-3m."]}, "run_times": {"this_property": ["r²SCAN DFPT Γ-point phonons, permittivity and Born charges with their ground state (8 atoms, 160 k-points, further k-points of its own for the field's response): 24 s on 16 vCPUs (AMD EPYC)."]}}